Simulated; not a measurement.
{"formula": "Ag3BiO4", "space_group": "P-43n", "property": "surface energy and work function", "of": {"face": "(1 1 1)", "terminations": ["half a plane of Bi, with O at 0.58 Å beneath it as cut", "half a plane of Bi, with 3 O at 0.78 Å beneath it as cut"]}, "method": {"name": "r²SCAN on a slab", "program": "dft", "known_error": "In our r²SCAN tests, work functions were 0.2 eV too low on average and up to 0.7 (37 faces of 16 crystals), and five elements' mean surface energies within 21% of measurement; compounds' are untested."}, "notes": ["The surface stress is rough: in our test on one face of a metal, it went from 0.8 to 1.9 N/m with the mesh and the thickness.", "The cut leaves half of one plane on each side, and a face that ends in a whole plane can have very different values.", "The cut breaks 9.2 Ag–O (2.19 Å), 4.6 Ag–Ag (3.07 Å) and 4.6 Bi–O (2.35 Å) bonds per nm², besides 4.6 Bi–O (2.96 Å) contacts, for the two new faces together.", "The slab's two sides differ, so its energy and stress are their means, and any pair of numbers is in the order of the terminations.", "The slab is bare and stoichiometric. A learned potential (PET-OMat) chose its cut and starting positions, from which r²SCAN relaxed it, with its middle held. A reconstruction may have been missed, and no other thickness was tried.", "The values leave out spin–orbit coupling."], "caution": "Some of these results are doubtful; see the notes after them.", "structure": {"cell": {"a": 6.133}, "sites": [["Ag", "6c", 0.25, 0.5, 0], ["Bi", "2a", 0, 0, 0], ["O", "8e", 0.2209, 0.2209, 0.2209]], "relaxed_in": "r²SCAN", "starting_structure": "a guess, made by putting other elements into another crystal's structure, and relaxing or resizing it with learned potentials", "slab": {"atoms": 96, "thickness_A": 10.6, "surface_cell": {"a": 8.67, "b": 15.02, "gamma": 90.0}}}, "values": {"mean_surface_energy_J_per_m2": null, "work_function_eV": [4.87, 4.77], "mean_tensile_surface_stress_averaged_over_directions_N_per_m": 0.6, "outer_atoms_move_out_from_slab_middle_A": [{"Bi": -0.15}, {"Bi": 0.27}]}, "ground_state": {"method": "r²SCAN", "program": "dft", "energy_above_hull_meV_per_atom": 98, "magnetic_order": "none"}, "notes_on_the_results": {"notes": ["Relaxed in a learned potential, the crystal would itself distort in this face's cell. That may have lowered the surface energy by up to 0.06 J/m², so it isn't given as a value. The slab's free planes may have distorted too, so its other values are less sure.", "Relaxing forms new Bi–O bonds of 2.06 Å in place of severed ones.", "It moves O atoms by up to 1.2 Å, so the values are of a face that has rearranged, and may no longer end as it was cut.", "Another cut of this face gives 0.45 J/m², as the mean of its two sides."]}, "run_times": {"this_property": ["The learned potential PET-OMat, first guess at the structure, which DFT may not use (16 atoms): 10 s on 4 vCPUs (AMD EPYC).", "The learned potential PET-OMat, screening and relaxations of candidate slabs, 2 runs (at most 112 atoms): 5.4 min (1 face) and 12 min (8 faces) on 16 vCPUs (AMD EPYC).", "r²SCAN relaxation in a fixed cell, 2 runs (cell with vacuum): 50 s (48 atoms, 25 k-points, 6 steps) and 7.5 min (96 atoms, 15 k-points, 7 steps) on 16 vCPUs (AMD EPYC).", "r²SCAN single point, 4 runs: from 48 s (48 atoms, 49 k-points, cell with vacuum) to 5.7 min (96 atoms, 28 k-points, cell with vacuum) on 16 vCPUs (AMD EPYC), summing to 13 min.", "Together these used 10 vCPU-hours.", "These runs were for 2 cuts of its faces together."]}}